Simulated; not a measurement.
{"material": "amorphous SiO₂/largely crystalline HfO₂ with an oxide layer of 75% Dy and 25% Na", "family": "dipole layers between amorphous silica and largely crystalline hafnia", "design": {"dopant": "Na", "codopant": "Dy", "share": 75}, "added_cations_1e14_per_cm2": {"Dy": 5.44, "Na": 1.81}, "method": "Learned potentials made this structure. NEP89 quenched the two films, and PET-MAD relaxed them, and then, with every mass set to 25 u, melted the middle of the stack at 5000 K, held it at 3200 K for 4.5 ps, cooled it to 1400 K in 9 ps and then to 100 K, and relaxed it. r²SCAN in our DFT code at 500 eV (PAW, Γ point, dipole correction) then relaxed it for up to 12 steps, towards 0.12 eV/Å. Atoms tagged 0 stayed where the potentials put them, and those tagged 2 moved as one body. The undoped stacks' and crystalline oxides' values were calculated beforehand in our DFT code, with the same PAW files. A threshold shift is the vacuum step of a blank, which is the same stack with a layer of HfO₂, less this stack's. The learned potential is poor for open 4f shells, so it melted Y in place of Dy, and only the DFT relaxation tells the two apart. There Dy is trivalent, with its 4f electrons held in the core, so their levels are left out of the gap.", "check_against_measurements": "This method missed its check: for six elements, differences between mean shifts were 0.32 V off, where 0.25 was allowed and predicting no change gives 0.44. That supports a large change's direction, and not its size. The other quantities are unchecked. Measured with Dy alone, in other stacks: about −0.25 V from a 1 nm cap, of which an unknown share reached the interface (Van Elshocht et al., Journal of Vacuum Science and Technology B 27, 209, 2009). No measured shift was compared for Na.", "limits": "There is no silicon channel, gate metal or fixed charge, and the layer was put at the interface by hand. The potentials have no explicit long-range electrostatics. PET-MAD's energies favour large dipoles more than r²SCAN's do, so it probably exaggerates differences between layers. The slab's free faces can set its gap. The melt's height is fixed by an assumed volume for each oxide, which the added thickness mostly repeats.", "note": "This is one small glass. Its step scatters from glass to glass by 0.6 to 1.2 V, depending on the layer, so only the mean of many is a prediction. A state's shares are as our DFT code divides it among the atoms, and another division would give other shares.", "caution": "Some of these results are doubtful; see the notes after them.", "zero_of_the_shifts": "The blank only adds HfO₂ to HfO₂, which should shift nothing, yet its vacuum step lies 0.26 ± 0.05 V from that of the stack with no layer, for an unknown cause. So the zero of these shifts is unsure by about that much, and those from the blank were mostly more negative than the measured ones.", "threshold_shift_of_all_cells_V": {"mean": -0.84, "standard_error": 0.089, "cells": 127, "mean_from_the_stack_with_no_layer": -0.579}, "r2SCAN": {"vacuum_step_hafnia_less_silica_eV": 0.714, "slab_gap_eV": 3.571, "highest_filled_state_shares": {"O": 0.96, "Si": 0.0, "Hf": 0.04, "Na": 0.0, "Dy": 0.0}, "lowest_empty_state_shares": {"O": 0.7, "Si": 0.25, "Hf": 0.0, "Na": 0.05, "Dy": 0.01}, "threshold_shift_V": -2.066, "largest_force_left_eV_per_angstrom": 0.055, "dopants": {"Dy": {"effective_coordination_number": 5.26, "oxygen_bond_angstrom": 2.278, "share_of_its_oxygens_on_Si": 0.36, "share_of_its_oxygens_on_Hf": 0.72}, "Na": {"effective_coordination_number": 4.31, "oxygen_bond_angstrom": 2.463, "share_of_its_oxygens_on_Si": 0.7, "share_of_its_oxygens_on_Hf": 0.3}}, "Si_O_Si_bridges": 43, "oxygens_on_one_Si": 10, "O_O_bonds": 0}, "structure_from_the_learned_potentials": {"cell_angstrom": [10.5, 10.5, 28.0], "elements": "O O O O Si O O Si O Si O Si O O O O O Si Si O O Si Si Si O Si O O O Si O O O Si Si O O O Si O Si O O Si O Si O O Si O O O O O Si O O O O O O Si O Si Si O O O Si O O Si O O Hf O O O O O Hf O Hf Hf O O O Hf Hf O Hf Hf O O Hf Hf O O O O O O O O O Hf O O Hf Hf O O O O O O O Hf O O O Hf Hf Hf O Hf Hf O O O Hf O O O Hf O O O Hf O Hf O Hf O O O Na O Dy O Dy O O O Dy O Dy O O Na Dy Dy", "tags": "111010101100111010101010011111110101000001110000000000011001110011110001112212122212112122222111111122121221212212112121112111222212211221112122111111111111111111", "positions_angstrom": [[2.845, 5.358, 11.378], [7.706, 8.357, 9.382], [9.795, 2.043, 11.815], [5.884, 2.443, 5.284], [9.729, 1.273, 10.413], [0.564, 1.267, 5.199], [6.002, 4.54, 13.061], [8.22, 1.629, 8.084], [9.017, 6.188, 9.263], [3.215, 5.789, 9.911], [4.979, 0.571, 7.05], [3.121, 4.092, 7.467], [7.203, 2.178, 12.483], [0.328, 8.014, 9.768], [10.293, 8.949, 14.337], [8.508, 2.124, 5.045], [9.196, 10.241, 10.587], [9.2, 8.319, 5.662], [1.574, 7.918, 8.755], [8.0, 7.351, 5.056], [5.554, 0.91, 9.601], [5.835, 0.018, 8.303], [8.169, 8.968, 10.854], [1.862, 1.843, 8.562], [3.276, 1.653, 5.416], [4.273, 7.988, 8.78], [8.526, 2.056, 9.581], [3.663, 4.601, 8.923], [0.292, 5.712, 11.4], [1.579, 5.274, 12.442], [8.977, 7.652, 11.489], [1.986, 6.356, 8.999], [7.012, 6.582, 7.333], [9.973, 6.794, 10.511], [3.934, 6.487, 5.954], [2.902, 8.775, 9.18], [9.583, 1.3, 7.281], [5.411, 6.386, 5.26], [4.66, 1.943, 6.234], [0.157, 7.94, 5.012], [6.974, 6.236, 5.731], [1.128, 10.485, 12.845], [3.13, 1.859, 9.561], [8.74, 2.289, 13.04], [1.915, 0.639, 7.47], [9.534, 1.0, 5.678], [1.792, 3.168, 7.599], [2.84, 7.321, 5.095], [8.152, 7.243, 8.293], [7.395, 0.229, 7.896], [2.162, 9.77, 5.209], [4.149, 7.168, 7.396], [7.429, 4.682, 5.413], [3.195, 5.057, 6.179], [1.643, 8.293, 5.592], [4.005, 0.546, 11.808], [4.471, 6.852, 9.931], [9.048, 9.944, 5.41], [7.467, 2.858, 7.326], [6.955, 9.276, 11.827], [5.062, 2.89, 11.069], [5.79, 3.059, 12.554], [4.41, 3.12, 7.323], [1.981, 0.748, 5.825], [4.361, 1.472, 10.566], [0.598, 1.546, 9.57], [5.46, 9.004, 8.567], [1.696, 3.846, 13.171], [7.337, 3.072, 5.718], [9.196, 7.953, 7.265], [1.437, 8.235, 7.189], [10.462, 0.014, 13.966], [9.028, 9.881, 16.549], [0.489, 8.76, 19.158], [2.108, 0.764, 22.56], [0.355, 7.162, 22.984], [9.901, 5.982, 15.432], [2.111, 10.01, 20.976], [9.567, 2.472, 16.557], [5.609, 10.018, 20.972], [9.107, 0.765, 22.558], [5.608, 7.491, 21.173], [7.828, 1.014, 16.069], [5.608, 0.767, 22.556], [6.158, 7.023, 17.812], [1.598, 3.687, 17.061], [5.608, 2.241, 21.166], [1.156, 1.631, 16.853], [7.359, 8.604, 21.456], [7.359, 4.722, 22.929], [5.608, 6.017, 22.561], [0.36, 3.35, 21.458], [3.859, 4.721, 22.932], [0.385, 3.5, 19.367], [9.165, 7.885, 15.688], [8.611, 4.345, 15.654], [3.727, 8.364, 19.332], [4.566, 8.761, 16.775], [6.866, 5.397, 15.656], [4.06, 5.674, 15.717], [0.358, 4.72, 22.929], [9.109, 7.486, 21.163], [7.676, 1.132, 18.097], [7.361, 7.164, 22.983], [2.092, 6.219, 18.108], [7.359, 3.354, 21.455], [2.108, 7.483, 21.17], [7.466, 8.771, 19.336], [3.857, 8.602, 21.46], [9.123, 2.726, 18.564], [7.358, 9.972, 22.931], [0.357, 9.97, 22.926], [7.256, 3.276, 19.363], [2.108, 2.233, 21.168], [9.159, 7.642, 17.692], [8.784, 4.591, 17.715], [3.856, 7.163, 22.988], [5.618, 2.153, 18.814], [9.109, 2.236, 21.168], [1.764, 6.452, 13.554], [3.875, 3.303, 19.273], [2.146, 4.395, 18.849], [3.858, 3.353, 21.458], [4.207, 0.475, 16.369], [7.344, 7.908, 15.012], [9.257, 9.679, 18.584], [2.108, 6.013, 22.561], [5.608, 4.769, 20.974], [3.857, 1.913, 22.984], [3.859, 9.971, 22.933], [5.522, 7.13, 15.755], [7.357, 1.914, 22.981], [9.106, 10.014, 20.973], [5.061, 0.28, 18.356], [5.5, 8.804, 18.612], [9.109, 4.763, 20.972], [0.358, 1.911, 22.987], [0.725, 0.933, 15.074], [2.138, 8.414, 18.034], [2.955, 1.982, 15.781], [9.108, 6.016, 22.555], [2.345, 10.436, 17.359], [0.359, 8.599, 21.455], [2.11, 4.762, 20.976], [8.969, 0.83, 13.918], [5.193, 2.385, 16.96], [5.925, 3.783, 9.107], [10.359, 0.962, 18.448], [5.273, 3.856, 15.281], [4.711, 7.983, 14.023], [5.515, 9.942, 13.39], [3.558, 10.331, 14.487], [7.266, 2.792, 15.399], [1.766, 7.887, 16.096], [7.97, 6.267, 18.792], [9.164, 3.614, 13.801], [1.764, 5.653, 15.786], [4.794, 2.344, 13.639], [6.129, 0.19, 15.425], [6.952, 6.635, 12.883], [2.341, 8.546, 14.098], [2.564, 1.687, 13.575]]}, "structure_after_r2SCAN": {"cell_angstrom": [10.5, 10.5, 28.0], "elements": "O O O O Si O O Si O Si O Si O O O O O Si Si O O Si Si Si O Si O O O Si O O O Si Si O O O Si O Si O O Si O Si O O Si O O O O O Si O O O O O O Si O Si Si O O O Si O O Si O O Hf O O O O O Hf O Hf Hf O O O Hf Hf O Hf Hf O O Hf Hf O O O O O O O O O Hf O O Hf Hf O O O O O O O Hf O O O Hf Hf Hf O Hf Hf O O O Hf O O O Hf O O O Hf O Hf O Hf O O O Na O Dy O Dy O O O Dy O Dy O O Na Dy Dy", "tags": "111010101100111010101010011111110101000001110000000000011001110011110001112212122212112122222111111122121221212212112121112111222212211221112122111111111111111111", "positions_angstrom": [[2.775, 5.382, 11.369], [7.731, 8.418, 9.339], [9.752, 2.388, 11.695], [5.884, 2.443, 5.284], [9.722, 1.409, 10.423], [0.564, 1.267, 5.199], [5.824, 4.963, 12.7], [8.22, 1.629, 8.084], [8.986, 6.217, 9.284], [3.187, 5.808, 9.913], [4.979, 0.571, 7.05], [3.121, 4.092, 7.467], [7.133, 2.63, 12.268], [0.285, 8.096, 9.729], [10.073, 9.457, 14.114], [8.508, 2.124, 5.045], [9.177, 10.381, 10.621], [9.2, 8.319, 5.662], [1.552, 7.95, 8.761], [8.0, 7.351, 5.056], [5.583, 0.962, 9.563], [5.835, 0.018, 8.303], [8.133, 9.1, 10.817], [1.862, 1.843, 8.562], [3.276, 1.653, 5.416], [4.252, 8.001, 8.779], [8.518, 2.13, 9.546], [3.643, 4.64, 8.903], [0.243, 5.843, 11.36], [1.511, 5.583, 12.432], [8.941, 7.803, 11.473], [1.96, 6.396, 9.012], [7.012, 6.582, 7.333], [9.906, 6.913, 10.51], [3.934, 6.487, 5.954], [2.886, 8.799, 9.176], [9.583, 1.3, 7.281], [5.411, 6.386, 5.26], [4.66, 1.943, 6.234], [0.157, 7.94, 5.012], [6.974, 6.236, 5.731], [0.996, 10.954, 12.669], [3.141, 1.872, 9.512], [8.648, 2.773, 12.854], [1.915, 0.639, 7.47], [9.534, 1.0, 5.678], [1.792, 3.168, 7.599], [2.84, 7.321, 5.095], [8.152, 7.243, 8.293], [7.395, 0.229, 7.896], [2.162, 9.77, 5.209], [4.149, 7.168, 7.396], [7.429, 4.682, 5.413], [3.195, 5.057, 6.179], [1.643, 8.293, 5.592], [4.061, 0.722, 11.771], [4.444, 6.872, 9.933], [9.048, 9.944, 5.41], [7.467, 2.858, 7.326], [6.873, 9.426, 11.714], [5.021, 3.075, 10.857], [5.686, 3.437, 12.339], [4.41, 3.12, 7.323], [1.981, 0.748, 5.825], [4.404, 1.59, 10.498], [0.594, 1.595, 9.56], [5.444, 9.01, 8.569], [1.579, 4.3, 13.385], [7.337, 3.072, 5.718], [9.196, 7.953, 7.265], [1.437, 8.235, 7.189], [10.32, 0.512, 13.794], [8.84, 10.474, 16.287], [0.254, 9.401, 18.886], [1.878, 1.472, 22.282], [0.126, 7.871, 22.707], [9.654, 6.59, 15.15], [1.881, 10.719, 20.698], [9.386, 3.09, 16.291], [5.379, 10.726, 20.695], [8.877, 1.474, 22.28], [5.378, 8.2, 20.896], [7.667, 1.631, 15.844], [5.378, 1.476, 22.279], [5.976, 7.534, 17.623], [1.432, 4.26, 16.818], [5.378, 2.95, 20.889], [0.992, 2.209, 16.642], [7.129, 9.313, 21.178], [7.129, 5.431, 22.652], [5.378, 6.726, 22.283], [0.13, 4.059, 21.18], [3.629, 5.43, 22.655], [0.148, 4.186, 19.095], [8.878, 8.468, 15.439], [8.42, 4.929, 15.368], [3.488, 9.009, 19.061], [4.432, 9.312, 16.54], [6.64, 5.97, 15.288], [3.844, 6.168, 15.564], [0.128, 5.429, 22.652], [8.879, 8.194, 20.886], [7.533, 1.729, 17.872], [7.131, 7.873, 22.705], [1.848, 6.828, 17.854], [7.129, 4.063, 21.178], [1.878, 8.192, 20.892], [7.252, 9.418, 19.062], [3.627, 9.311, 21.182], [8.923, 3.365, 18.306], [7.129, 10.681, 22.653], [0.127, 10.678, 22.649], [7.044, 3.913, 19.084], [1.878, 2.942, 20.891], [8.924, 8.236, 17.433], [8.545, 5.212, 17.418], [3.626, 7.872, 22.71], [5.414, 2.754, 18.596], [8.879, 2.945, 20.891], [1.693, 6.921, 13.327], [3.666, 3.934, 19.006], [1.94, 5.017, 18.592], [3.628, 4.062, 21.18], [4.065, 1.024, 16.178], [7.034, 8.576, 14.762], [9.025, 10.321, 18.32], [1.878, 6.722, 22.284], [5.378, 5.478, 20.697], [3.628, 2.622, 22.706], [3.63, 10.68, 22.656], [5.298, 7.595, 15.602], [7.127, 2.623, 22.704], [8.876, 10.722, 20.695], [4.914, 0.857, 18.123], [5.293, 9.35, 18.369], [8.879, 5.472, 20.694], [0.128, 2.62, 22.71], [0.606, 1.414, 14.887], [1.903, 9.011, 17.789], [2.832, 2.53, 15.565], [8.878, 6.725, 22.278], [2.175, 11.017, 17.152], [0.129, 9.308, 21.178], [1.88, 5.471, 20.699], [8.833, 1.352, 13.779], [5.056, 2.986, 16.736], [6.02, 3.951, 9.03], [10.183, 1.595, 18.189], [5.049, 4.367, 15.016], [4.462, 8.368, 13.828], [5.488, 10.204, 13.357], [3.452, 10.79, 14.349], [7.082, 3.379, 15.096], [1.618, 8.463, 15.834], [7.823, 6.858, 18.621], [9.049, 4.143, 13.537], [1.567, 6.202, 15.561], [4.655, 2.805, 13.427], [5.989, 0.764, 15.26], [6.575, 7.054, 12.711], [2.205, 9.052, 13.844], [2.471, 2.112, 13.452]]}, "notes_on_the_results": {"known_limit": "Where our DFT code holds a lanthanide's 4f shell in the core, it uses pslibrary's PAW files with an added f projector. That projector was set by agreement with VASP, so a repeat in VASP isn't wholly independent. "}, "run_times": ["melt and quench of 2 cells with the learned potential PET-MAD, 64 runs (162 atoms): 2,286 to 7,151 s each on 4 vCPUs (AMD EPYC, Intel Xeon).", "r²SCAN relaxation in our DFT code, 127 runs (162 atoms): 120 to 1,140 s each on 16 vCPUs (AMD EPYC, Intel Xeon).", "HSE06 single point in our DFT code, 4 runs (162 atoms): 818 to 1,476 s each on 16 vCPUs (Intel Xeon)."]}